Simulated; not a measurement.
{"reaction": "Cu(hfac)(NMe3) → Cu(hfac) + NMe3", "what": "Loss of NMe3 from (hexafluoroacetylacetonato)(trimethylamine)copper as a neutral molecule, in the gas", "ligands": {"hfac": "hexafluoroacetylacetonato", "NMe3": "trimethylamine"}, "about": "Each species is calculated as one uncharged molecule in vacuum, in its lowest form found, whatever its form in a real solid, liquid or vapour. Molecules are chosen to fill series, and some have never been made.", "series": ["Loss of L from Cu(hfac)L as a neutral molecule, in the gas", "Loss of NMe3 from Cu(NMe3)Z as a neutral molecule, in the gas"], "method": {"program": "The DFT code, in Gaussian basis sets, with all electrons and scalar relativity (X2C).", "structures": "Shapes, conformers and spins were searched with the learned potential OrbMol-v2. The lowest few of each spin were then relaxed in PBE0-D3(BJ), which also gave the harmonic vibrations. That used x2c-TZVPPall on C and H, and the energies' basis on other atoms.", "energies": "Single points on those structures, each with a search for lower electronic states, in x2c-TZVPPall (quadruple zeta from K on) with added diffuse functions, and with no counterpoise correction. Open shells are unrestricted, and so is a singlet where that lowers it. Each species has the spin that is lowest in ωB97M-V, which is the main method. ωB97M(2) is a double hybrid. Its second-order term can fail badly for a partly filled d shell, above all in the first row.", "CCSD(T)": "On restricted Hartree–Fock orbitals, in x2c-TZVPPall, plus MP2's change on going to x2c-QZVPPall with added diffuse functions. Hf to Hg instead have cc-pwCVTZ-PP and cc-pwCVQZ-PP, with core potentials. The valence is correlated, with any shells just under it, and the rest is frozen. It isn't extrapolated to a complete basis.", "thermal_terms": "An ideal gas at 1 bar, of rigid rotors with PBE0-D3(BJ)'s unscaled harmonic vibrations. The entropy of modes under about 100 cm⁻¹ is damped by Grimme's formula. Only one conformer counts, so entropies and free energies of floppy molecules are rough. All the methods share these terms, and the spin–orbit shift.", "charges_and_bond_orders": "Intrinsic charges and spin populations come from the DFT code's own form of intrinsic atomic orbitals, and bond orders are Wiberg–Mayer indices in similar orbitals.", "spin_orbit_coupling": "Only degenerate radicals' first-order lowering is counted, from their PBE0 orbitals, or for a free atom from the DFT code's built-in PBE atom."}, "check_against_measurements": "On 25 measured binding enthalpies of neutral ligands (mostly CO on transition metals, and amines and ethers on group 13), ωB97M-V is off by a mean of 13 kJ/mol (12%), and misses the marks that were set beforehand. Its changes between like molecules are 52% off, and 23 of the 27 clear ones have the right sign. The other methods' mean errors are PBE0-D3(BJ) 14% (a miss), r²SCAN-D4 17% (a miss), ωB97M(2) 27% (a miss), CCSD(T) 9.9% on 18. CCSD(T)'s leaves out 2 cases with a free Cu atom or opposed spins, withheld by a rule made after this check showed that such values can be far off.", "check_of_the_search": "Of 139 random reactions that were searched again, with 2.5 times the effort and other random starts, 0 of 263 species and 2 of 32 saddles came out over 4 kJ/mol lower. The largest fall in a barrier was 41 kJ/mol (13%). The reaction enthalpies moved by a mean of 0.1 kJ/mol (0.04%). That leaves out 1 whose repeat hadn't ended.", "products_less_reactants": {"enthalpy_at_298_K_kJ_per_mol": {"ωB97M-V": 142.8, "PBE0-D3(BJ)": 142.3, "r²SCAN-D4": 159.2, "ωB97M(2)": 161.5, "CCSD(T)": 165.1}, "agreement": "The 5 values agree on its sign. They span 23 kJ/mol, or 16% of ωB97M-V's.", "its_parts_kJ_per_mol": {"ωB97M-V electronic energy": 151.6, "spin–orbit shift": 0.0, "PBE0-D3(BJ) zero-point energy": -7.5, "heating to 298 K": -1.3}, "PBE0-D3(BJ)_entropy_at_298_K_J_per_mol_K": 161, "ωB97M-V_Gibbs_energy_at_1_bar_kJ_per_mol": {"298 K": 95, "500 K": 59, "700 K": 24}, "D3(BJ)_dispersion's_part_of_PBE0's_value_kJ_per_mol": 15.5}, "the_broken_bond_in_PBE0-D3(BJ)": {"ligand": "NMe3", "distances_Å": {"Cu–N": 1.943}, "bond_order": 0.31, "relaxed_force_constant_N_per_m": 152, "ligand's_intrinsic_charge_e": 0.16, "ligand's_Bader_charge_e": 0.16, "electronic_energy_to_part_the_unrelaxed_fragments_kJ_per_mol": 183, "their_relaxation_afterwards_kJ_per_mol": {"the rest": -27, "the ligand": -4}}, "ceilings_on_the_rate": {"method": "A rough ceiling, as no path was searched: the equilibrium constant, times the rate at which the two products would rejoin if every collision of hard spheres 5 Å across did so, and at most kT/h. A barrier to rejoining, a change of spin or the need to line up makes the real rate lower, perhaps by powers of ten. It's the forward rate alone, in the high-pressure limit, so a small molecule at a reactor's pressure can be far slower, and a surface far faster. The rates aren't checked against measurements, and an error of 10 kJ/mol changes one 8-fold at 300 °C. The methods share their entropies, whose error can be tenfold too, and isn't in the spread.", "200 °C": {"log10_of_the_rate_per_s": {"ωB97M-V": 2.7, "PBE0-D3(BJ)": 2.7, "r²SCAN-D4": 0.8, "ωB97M(2)": 0.6, "CCSD(T)": 0.2}, "spread_across_methods_in_powers_of_ten": 2.5, "in_ωB97M-V": {"set_by": "the products' parting", "ΔH_kJ_per_mol": 140, "log10_of_the_prefactor_of_exp(−ΔH/RT)_per_s": 18.1}}, "300 °C": {"log10_of_the_rate_per_s": {"ωB97M-V": 5.5, "PBE0-D3(BJ)": 5.5, "r²SCAN-D4": 4.0, "ωB97M(2)": 3.8, "CCSD(T)": 3.4}, "spread_across_methods_in_powers_of_ten": 2.1, "in_ωB97M-V": {"set_by": "the products' parting", "ΔH_kJ_per_mol": 139, "log10_of_the_prefactor_of_exp(−ΔH/RT)_per_s": 18.1}}, "400 °C": {"log10_of_the_rate_per_s": {"ωB97M-V": 7.4, "PBE0-D3(BJ)": 7.4, "r²SCAN-D4": 6.1, "ωB97M(2)": 6.0, "CCSD(T)": 5.7}, "spread_across_methods_in_powers_of_ten": 1.8, "in_ωB97M-V": {"set_by": "the products' parting", "ΔH_kJ_per_mol": 137, "log10_of_the_prefactor_of_exp(−ΔH/RT)_per_s": 18.0}}}, "species": [{"species": "Cu(hfac)(NMe3)", "name": "(hexafluoroacetylacetonato)(trimethylamine)copper", "formula": "C8H10CuF6NO2", "spin": "singlet", "starts_relaxed": {"by the learned potential": 48, "by DFT, until clearly higher": 4}, "in_PBE0-D3(BJ)": {"bonds_to_the_centre": [{"ligand": "hfac", "count": 1, "binds": "by 2 of its 2 possible donor atoms", "distances_Å": {"Cu–O": [1.865, 2.2]}, "sum_of_those_bonds'_orders": 0.4, "ligand's_intrinsic_charge_e": -0.81}, {"ligand": "NMe3", "count": 1, "distances_Å": {"Cu–N": 1.943}, "bond_order": 0.31, "relaxed_force_constant_N_per_m": 152, "ligand's_intrinsic_charge_e": 0.16}], "angles_degrees": {"N–Cu–O": [99, 169], "O–Cu–O": [93]}, "centre's_charge_e": {"intrinsic": 0.65, "Bader": 0.66}, "dipole_moment_D": 6.96, "highest_filled_level_eV": -5.93, "orbital_gap_eV": 3.99, "zero_point_energy_kJ_per_mol": 500.0, "entropy_at_298_K_J_per_mol_K": 601, "strongest_harmonic_infrared_bands_[cm⁻¹,km/mol]": [[1184, 653], [1231, 466], [1282, 401], [1590, 367], [1713, 396]], "atoms_Å": "Cu 0.000 0.000 0.000; F -0.145 1.931 4.821; C -0.680 1.074 3.948; F -1.974 1.377 3.827; F -0.595 -0.149 4.480; C 0.004 1.102 2.571; O -0.517 0.288 1.768; C 1.062 1.981 2.389; C 1.773 2.108 1.184; C 2.927 3.133 1.144; F 2.695 4.048 0.198; F 4.075 2.518 0.843; F 3.109 3.782 2.297; O 1.603 1.502 0.118; H 1.354 2.600 3.220; C 1.625 -1.065 -1.977; N 0.250 -0.560 -1.843; C 0.097 0.626 -2.697; C -0.694 -1.597 -2.272; H 2.324 -0.298 -1.646; H 1.751 -1.953 -1.359; H 1.834 -1.324 -3.023; H -0.922 1.005 -2.618; H 0.790 1.399 -2.369; H 0.302 0.370 -3.744; H -0.581 -2.479 -1.645; H -1.713 -1.227 -2.177; H -0.509 -1.875 -3.319"}}, {"species": "Cu(hfac)", "name": "(hexafluoroacetylacetonato)copper", "formula": "C5HCuF6O2", "spin": "singlet", "spins_tried": ["singlet", "triplet"], "starts_relaxed": {"by the learned potential": 30, "by DFT, until clearly higher": 4}, "in_PBE0-D3(BJ)": {"bonds_to_the_centre": [{"ligand": "hfac", "count": 1, "binds": "by 2 of its 2 possible donor atoms", "distances_Å": {"Cu–O": [1.897, 1.897]}, "sum_of_those_bonds'_orders": 0.55, "ligand's_intrinsic_charge_e": -0.76}], "angles_degrees": {"O–Cu–O": [110]}, "centre's_charge_e": {"intrinsic": 0.76, "Bader": 0.74}, "dipole_moment_D": 2.57, "highest_filled_level_eV": -7.0, "orbital_gap_eV": 4.3, "zero_point_energy_kJ_per_mol": 176.5, "entropy_at_298_K_J_per_mol_K": 475, "strongest_harmonic_infrared_bands_[cm⁻¹,km/mol]": [[1197, 508], [1225, 279], [1237, 415], [1288, 374], [1522, 434]], "atoms_Å": "Cu 0.000 0.000 0.000; F -2.976 2.127 3.443; C -1.777 1.558 3.316; F -1.729 0.519 4.149; F -0.861 2.445 3.707; C -1.475 1.092 1.879; O -0.338 0.563 1.779; C -2.459 1.305 0.907; C -2.400 0.966 -0.449; C -3.621 1.309 -1.325; F -4.114 0.197 -1.870; F -3.256 2.127 -2.312; F -4.604 1.901 -0.646; O -1.486 0.406 -1.107; H -3.364 1.785 1.241"}}, {"species": "NMe3", "name": "trimethylamine", "formula": "C3H9N", "smiles": "CN(C)C", "spin": "singlet"}], "run_times": ["search over shapes, conformers and spins, with the learned potential OrbMol-v2, 3 runs (13 to 28 atoms): 18 to 240 s each on 4 vCPUs (AMD EPYC).", "PBE0-D3(BJ) relaxations and vibrations, in the DFT code (28 atoms): 909 s on 16 vCPUs (AMD EPYC).", "single points in four functionals, with PBE0's charges and bond orders, in the DFT code (28 atoms): 184 s on 16 vCPUs (AMD EPYC).", "PBE0-D3(BJ) relaxations and vibrations, in the DFT code (15 atoms): 491 s on 8 vCPUs (AMD EPYC).", "single points in four functionals, with PBE0's charges and bond orders, in the DFT code (15 atoms): 517 s on 8 vCPUs (AMD EPYC).", "PBE0-D3(BJ) relaxations and vibrations, in the DFT code (13 atoms): 19 s on 4 vCPUs (AMD EPYC).", "single points in four functionals, with PBE0's charges and bond orders, in the DFT code (13 atoms): 40 s on 4 vCPUs (AMD EPYC).", "CCSD(T) in a triple-zeta basis, and MP2 in a quadruple-zeta one, in the DFT code (28 atoms): 94 s on one H200.", "CCSD(T) in a triple-zeta basis, and MP2 in a quadruple-zeta one, in the DFT code (15 atoms): 38 s on one H100.", "CCSD(T) in a triple-zeta basis, and MP2 in a quadruple-zeta one, in the DFT code (13 atoms): 22 s on 8 vCPUs (AMD EPYC).", "PBE0-D3(BJ) single points of the two unrelaxed fragments, in the DFT code (15 atoms): 65 s on 8 vCPUs (AMD EPYC)."]}